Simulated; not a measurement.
{"material": "amorphous As₁₁Ge₁₁Se₆₂Te₁₆", "nominal_atomic_percent": {"As": 11.0, "Ge": 11.0, "Se": 62.0, "Te": 16.0}, "how_its_cells_were_made": "A learned potential (a NEP) cooled 6 melts of about 100 atoms (starting temperature 1200 K) at 0.7 K/ps, under 0.3 GPa, and another, PET-MAD, annealed them. VASP, in r²SCAN+rVV10 without spin, then relaxed each glass's atoms and volume at 0 K. The melts were cooled under a load, which was chosen to bring six trial glasses near their measured densities. So fast a quench leaves more disorder than a real glass has, and the composition may really crystallise or unmix.", "cell": "Number 3 of 6. One cell's values scatter about the glass's.", "atoms_in_the_cell": {"As": 10, "Ge": 11, "Se": 61, "Te": 16}, "structure": {"method": "A learned potential's quench, last relaxed in r²SCAN+rVV10 by our DFT code.", "cubic_cell_side_angstrom": 14.483, "positions_angstrom": {"As": [[11.8, 7.5, 9.08], [6.09, 14.18, 10.23], [3.96, 6.48, 13.17], [8.73, 9.04, 8.14], [8.92, 13.71, 5.4], [10.92, 8.92, 14.48], [0.01, 10.65, 7.48], [6.55, 14.44, 13.44], [12.09, 12.81, 14.18], [13.74, 14.43, 11.71]], "Ge": [[2.1, 11.11, 14.09], [9.31, 12.54, 1.96], [5.79, 6.52, 6.76], [5.81, 4.13, 4.21], [2.56, 3.39, 13.39], [7.97, 12.15, 8.36], [11.64, 3.83, 2.52], [11.59, 1.6, 5.42], [0.52, 9.53, 2.39], [11.98, 5.2, 6.16], [14.16, 7.94, 5.17]], "Se": [[0.28, 11.41, 3.86], [0.08, 9.92, 0.12], [12.16, 3.1, 7.21], [11.99, 5.53, 10.48], [3.16, 13.35, 8.41], [5.27, 8.68, 5.86], [6.02, 4.17, 1.84], [6.19, 7.81, 1.99], [12.55, 6.72, 12.4], [9.24, 1.62, 5.03], [14.24, 5.83, 6.24], [6.3, 1.64, 11.58], [3.75, 11.37, 7.27], [6.15, 7.29, 12.66], [1.11, 14.03, 7.39], [13.14, 11.34, 9.41], [2.53, 8.42, 2.89], [9.92, 8.61, 10.16], [1.2, 8.67, 8.17], [12.92, 2.08, 3.52], [9.81, 11.14, 7.31], [1.98, 8.59, 5.25], [11.54, 2.75, 13.23], [4.78, 4.21, 13.19], [6.9, 13.57, 6.76], [13.06, 2.31, 11.45], [10.78, 5.35, 4.15], [8.44, 13.39, 10.37], [9.58, 10.64, 13.28], [13.35, 7.88, 2.96], [13.99, 14.31, 14.11], [8.24, 6.6, 1.68], [1.84, 2.99, 1.14], [9.78, 3.64, 1.13], [9.77, 8.37, 2.03], [2.47, 13.0, 0.97], [6.83, 10.21, 9.13], [10.92, 11.18, 3.11], [6.59, 6.68, 8.99], [7.61, 13.29, 3.43], [1.18, 5.04, 12.24], [12.73, 9.41, 6.41], [12.43, 14.16, 6.51], [3.64, 5.1, 4.51], [5.82, 2.0, 5.24], [5.08, 12.99, 12.1], [6.36, 4.41, 9.68], [2.8, 6.28, 11.05], [7.4, 5.45, 5.39], [2.43, 1.25, 12.34], [10.49, 14.29, 0.89], [13.01, 4.85, 0.86], [3.29, 9.64, 8.78], [11.6, 13.32, 11.86], [3.56, 13.3, 4.45], [10.39, 6.85, 13.41], [10.41, 6.47, 7.41], [4.08, 9.79, 0.09], [9.38, 2.31, 12.21], [3.78, 5.25, 6.84], [5.17, 0.68, 0.69]], "Te": [[5.47, 9.77, 12.39], [10.68, 14.3, 8.44], [0.9, 3.14, 9.01], [6.85, 9.24, 3.97], [1.9, 11.67, 11.6], [7.39, 2.08, 1.38], [0.81, 5.21, 1.89], [7.83, 2.87, 8.34], [3.24, 2.16, 10.12], [12.94, 12.81, 2.82], [1.66, 1.9, 6.64], [10.26, 2.51, 9.82], [3.73, 1.26, 3.9], [7.71, 11.23, 0.38], [4.33, 11.92, 2.43], [14.18, 9.99, 11.25]]}}, "density": {"method": "The volume that VASP's r²SCAN+rVV10 gave after the learned potential's quench.", "known_error": "It was about 4% under the measured density in 32 chalcogenide glasses and films.", "g_per_cm3": 4.6}, "thermal_conductivity": {"method": "Calculated by the harmonic theory of Allen and Feldman, in r²SCAN+rVV10 without spin, by our plane-wave PAW DFT code. That relaxed the cell's atoms again at its volume, to 0.003 eV/Å, and found its force constants by perturbation theory, at 300 eV and Γ. They were interpolated to 4×4×4 wavevectors, with the long-ranged forces of the Born charges. A mode's diffusivity sums its couplings to the others by the heat flux, and we gave that sum's delta function a Gaussian's standard deviation of 0.35 meV, which is four spacings of the lower half of the modes. The modes have Bose–Einstein statistics, and the structure is frozen at every temperature. Anharmonicity, the long free paths of sound waves, any electrons' heat and a film's interfaces are left out.", "known_error": "It usually reads low, and it failed its check on changes. For about 35 chalcogenide glasses and films at room temperature, it gave a median of about 0.75 of the measured value, and 0.6 to 1.15 for eight in ten. Most bulk selenides read about 0.7, as did Ge₂Sb₂Te₅, the best-measured film, while one laboratory's films and two Te-rich glasses mostly read high. It followed the changes among bulk Ge–Ga–Se glasses, but among like tellurides it did worse than assuming none. Other temperatures are unchecked, and many such glasses soften or crystallise below 600 K.", "at_300_k_w_per_m_k": 0.132, "along_x_y_and_z_at_300_k_w_per_m_k": [0.104, 0.131, 0.162], "by_temperature_w_per_m_k": {"100 K": 0.122, "150 K": 0.128, "200 K": 0.13, "250 K": 0.131, "300 K": 0.132, "400 K": 0.133, "500 K": 0.133, "600 K": 0.133}}, "dielectric_response": {"method": "Perturbation theory in r²SCAN+rVV10 by our DFT code, on one shifted k-point, with the ions' part from the harmonic modes at Γ. One soft mode can dominate that part in a cell.", "known_error": "These weren't checked against measurements, and defect levels in a quenched cell's gap can inflate them. In 99 chalcogenide cells the electronic constant was a median 6% above that of a method in VASP, and the static one 9%. In this cell, the program warned that the k-points may be too few for this response.", "electronic_dielectric_constant": 9.04, "static_dielectric_constant": 12.7, "mean_born_charges_e": {"As": 1.84, "Ge": 2.52, "Se": -0.92, "Te": 0.62}}, "run_times": ["r²SCAN+rVV10 relaxation, perturbation theory with a field and Allen–Feldman sums in our DFT code (98 atoms): 1,002 s on 16 vCPUs (AMD EPYC)."]}